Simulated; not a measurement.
{"formula": "BiMoF6", "space_group": "R-3", "property": "phonon spectrum", "method": {"name": "harmonic phonons by finite displacements in r²SCAN+U", "program": "Our DFT code for the forces and phonopy 4.13 for the interpolation, with our own scripts for the force constants and sums", "known_error": "In our tests of r²SCAN, 11 of 136 crystals with a measured structure had an imaginary mode, and in 7 crystals whose lowest mode was at 20i to 73i cm⁻¹, VASP's lay within 9 cm⁻¹ of it."}, "notes": ["The force constants are from frozen waves at 4 distinct wavevectors, on a superlattice that is at least 10 Å across.", "The LO–TO splitting is from Born charges and ε∞ found by perturbation theory in our DFT code with PBEsol+U, on the crystal as relaxed in PBEsol+U, with a U of 4.38 eV on Mo, so the longitudinal modes and the highest frequency are less sure than the rest.", "The optical frequencies at Γ are without the shift of the longitudinal modes.", "The zone's boundary is listed only where a wave doubles the cell.", "The dispersion's lines are in the reciprocal axes of the conventional cell, and run from Γ up to the wave that doubles the primitive cell. A point with * is interpolated, which is least sure for the lowest branches, and can make a real mode imaginary. At ζ = 0 the longitudinal modes have their shift for that direction.", "A negative frequency is an imaginary one.", "Wavevectors q are in the reciprocal axes of the conventional cell.", "The vibrations are calculated without spin–orbit coupling, which can shift them with such heavy atoms.", "The remaining notes are on the crystal's structure and ground state.", "The gap in r²SCAN+U may be too narrow, but a U on Mo or W can also open a gap in a crystal that is really a metal.", "r²SCAN+U can choose the wrong magnetic order, or give one to a crystal that really has none."], "caution": "Some of these results are doubtful; see the notes after them.", "values": {"has_imaginary_modes": true, "most_imaginary_frequency_cm-1": -26, "most_imaginary_at": "q = (0, 1/2, 1)", "highest_frequency_cm-1": 576, "optical_frequencies_at_gamma_cm-1": [105, 105, 108, 108, 114, 151, 151, 185, 195, 229, 239, 240, 240, 245, 245, 389, 389, 401, 459, 459, 560], "highest_longitudinal_frequency_at_gamma_cm-1": 564, "frequencies_at_zone_boundary_cm-1": {"q = (0, 1/2, 1)": [-26, 19, 29, 92, 92, 94, 109, 114, 140, 153, 170, 194, 209, 233, 250, 253, 260, 287, 394, 398, 405, 459, 526, 548], "q = (1/2, 0, 1/2)": [8, 32, 54, 86, 91, 93, 111, 115, 152, 155, 179, 202, 212, 216, 249, 268, 289, 310, 396, 399, 451, 453, 529, 554], "q = (0, 0, 3/2)": [33, 33, 50, 92, 92, 102, 102, 119, 128, 169, 169, 201, 217, 217, 253, 286, 286, 298, 395, 395, 449, 449, 542, 576]}, "dispersion_cm-1": {"(ζ, 0, 0)": {"ζ = 0": [0, 0, 0, 105, 105, 108, 114, 116, 151, 154, 185, 195, 229, 239, 240, 240, 245, 277, 389, 401, 459, 459, 544, 560], "ζ = 3/8*": [28, 36, 51, 66, 90, 109, 110, 112, 150, 152, 184, 202, 207, 220, 247, 265, 278, 300, 393, 399, 439, 459, 536, 556], "ζ = 3/4*": [23, 42, 52, 82, 95, 101, 105, 119, 143, 159, 167, 202, 216, 229, 236, 262, 290, 300, 387, 403, 437, 449, 544, 557], "ζ = 9/8*": [35, 41, 53, 79, 97, 102, 107, 109, 147, 163, 164, 200, 220, 224, 240, 277, 282, 291, 391, 395, 437, 456, 549, 569], "ζ = 3/2": [-26, 19, 29, 92, 92, 94, 109, 114, 140, 153, 170, 194, 209, 233, 250, 253, 260, 287, 394, 398, 405, 459, 526, 548]}, "(ζ, ζ, 0)": {"ζ = 0": [0, 0, 0, 105, 105, 108, 114, 116, 151, 154, 185, 195, 229, 239, 240, 240, 245, 277, 389, 401, 459, 459, 544, 560], "ζ = 1/6*": [18, 30, 42, 75, 86, 111, 113, 120, 145, 155, 186, 199, 209, 228, 246, 252, 274, 293, 391, 400, 451, 454, 539, 559], "ζ = 1/4*": [27, 29, 55, 72, 88, 104, 109, 110, 144, 162, 182, 198, 209, 223, 243, 259, 284, 302, 393, 400, 436, 449, 539, 552], "ζ = 1/3*": [23, 29, 56, 79, 94, 95, 104, 109, 143, 167, 174, 195, 213, 222, 238, 262, 285, 301, 395, 399, 417, 451, 541, 542], "ζ = 1/2": [-26, 19, 29, 92, 92, 94, 109, 114, 140, 153, 170, 194, 209, 233, 250, 253, 260, 287, 394, 398, 405, 459, 526, 548]}, "(0, 0, ζ)": {"ζ = 0": [0, 0, 0, 105, 105, 108, 108, 119, 151, 151, 185, 196, 229, 240, 240, 245, 245, 282, 389, 389, 459, 459, 560, 564], "ζ = 3/8*": [21, 21, 27, 97, 97, 111, 111, 114, 154, 154, 176, 199, 230, 230, 234, 257, 257, 284, 389, 389, 458, 458, 555, 569], "ζ = 3/4*": [36, 36, 48, 88, 88, 105, 110, 110, 160, 161, 161, 201, 223, 223, 243, 271, 271, 290, 390, 390, 456, 456, 549, 573], "ζ = 9/8*": [36, 36, 53, 88, 88, 105, 105, 108, 142, 166, 166, 201, 218, 218, 250, 282, 282, 296, 393, 393, 451, 451, 544, 575], "ζ = 3/2": [33, 33, 50, 92, 92, 102, 102, 119, 128, 169, 169, 201, 217, 217, 253, 286, 286, 298, 395, 395, 449, 449, 542, 576]}}, "density_of_states": {"bin_width_cm-1": 40, "percent_of_modes": [8, 7, 18, 7, 9, 12, 8, 6, 0, 7, 5, 5, 0, 8, 1], "percent_imaginary": 0.1}, "mean_frequency_cm-1": null, "zero_point_energy_meV_per_atom": null, "vibrational_entropy_J_per_K_mol_atoms": null, "isochoric_heat_capacity_J_per_K_mol_atoms": null}, "structure": {"cell": {"a": 5.388, "c": 15.496}, "sites": [["Bi", "3a", 0, 0, 0], ["Mo", "3b", 0, 0, 0.5], ["F", "18f", 0.0208, 0.3648, 0.2465]], "relaxed_in": "r²SCAN+U (U = 2.7 eV on Mo)", "starting_structure": "a calculated one from the Alexandria database"}, "ground_state": {"method": "r²SCAN+U", "program": "our DFT code", "energy_above_hull_meV_per_atom": 56, "magnetic_order": "ferromagnetic", "kind_of_order_is_decided_in_this_method": false}, "notes_on_the_results": {"notes": ["There are imaginary modes at 1 of the 4 wavevectors that were calculated. The lowest calculated mode is 26i cm⁻¹ at q = (0, 1/2, 1). It has 37% of its kinetic energy on Bi, 33% on F and 30% on Mo. So the crystal would distort at 0 K, unless zero-point motion prevents it. Heat can make such a structure stable, which harmonic phonons can't show.", "The sums over the modes don't count as values, since they need every mode to be real. With every imaginary mode, which is 0.1% of all, taken as a real one of the same size, the sums over the zone give a mean frequency of 232 cm⁻¹, a zero-point energy of 43.1 meV per atom, and at 298 K an entropy of 30.9 and a heat capacity of 21.8 J/(K·mol of atoms). The lowest gap in the spectrum runs from 310 to 386 cm⁻¹.", "The forces are those of its calculated ferromagnetic order at 0 K.", "The remaining notes are on the crystal's structure and ground state.", "The magnetic order is undecided, since the lowest states are too close to rank with confidence.", "The gap depends on the order: in r²SCAN+U and on the same k-points, another state, with opposed spins and no net moment, has a gap that is 0.25 eV wider."]}, "run_times": {"this_property": ["Our DFT code, r²SCAN+U single point, 11 runs (8 atoms, 128 k-points, spin-polarised): 13 to 30 s each on 4 vCPUs (AMD EPYC), summing to 4.7 min.", "Our DFT code, r²SCAN+U single point, 32 runs (16 atoms, 64 k-points, spin-polarised): 15 to 20 s each on 16 vCPUs (AMD EPYC), summing to 9.3 min.", "Our DFT code, PBEsol+U single point, 2 runs (8 atoms, spin-polarised): 6 s (81 k-points) and 12 s (320 k-points) on 4 vCPUs (AMD EPYC).", "Our DFT code, PBEsol+U relaxation (8 atoms, 81 k-points, spin-polarised, 6 steps): 11 s on 4 vCPUs (AMD EPYC).", "Our DFT code, PBEsol+U single point with band energies, 2 runs (8 atoms, 320 k-points, spin-polarised): 12 s (bands at 38 k-points) and 18 s (bands at 91 k-points) on 4 vCPUs (AMD EPYC).", "Our DFT code, PBEsol+U DFPT permittivity and Born charges with their ground state (8 atoms, 4×4×4 k-mesh, further k-points of its own for the field's response, spin-polarised): 13 s on 16 vCPUs (AMD EPYC).", "phonopy, phonon spectrum and thermal properties from given force constants (8 atoms): 3 s on 4 vCPUs (Intel Xeon).", "phonopy, phonon density of states from given force constants (8 atoms): 2 s on 4 vCPUs (Intel Xeon).", "phonopy, phonon dispersion from given force constants (8 atoms): 1 s on 4 vCPUs (Intel Xeon).", "Together these used 2.9 vCPU-hours."]}}